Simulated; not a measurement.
{"formula": "NaFeTiS3", "space_group": "P2_1/m", "property": "altermagnetism and spin splitting", "method": {"name": "r²SCAN", "program": "dft", "known_error": "Its classing of a given order agreed with a second analysis for all 137 antiferromagnets in our tests, so it is as sure as the calculated order and structure."}, "notes": ["In the calculated order, spins are opposed in all of the Fe–Fe pairs at 2.72 Å and in all of the Fe–Ti pairs at 2.78 Å. The real crystal's pattern can be another.", "The remaining notes are on the crystal's structure and ground state.", "r²SCAN's large moments can open a gap in a chalcogenide or pnictide of Fe, Co or Ni that is really a metal, as FeSe is, though a real gap may also be over twice as wide.", "r²SCAN can choose the wrong magnetic order, or give one to a crystal that really has none.", "r²SCAN puts the magnetic metals Cr, Fe and Co too low in energy beside many of their compounds, so this crystal's energy above the hull may be too high."], "structure": {"cell": {"a": 7.625, "b": 3.559, "c": 8.915, "beta": 109.84}, "sites": [["Na", "2e", 0.224, 0.25, 0.2344], ["Fe", "2e", 0.0922, 0.25, 0.6148], ["Ti", "2e", 0.6891, 0.25, 0.159], ["S", "2e", 0.1008, 0.25, 0.8681], ["S", "2e", 0.5449, 0.25, 0.8585], ["S", "2e", 0.7731, 0.25, 0.4667]], "relaxed_in": "r²SCAN", "starting_structure": "a calculated one from the Alexandria database"}, "values": {"is_altermagnet": false, "largest_spin_moment_within_a_sphere_μB": 2.8}, "ground_state": {"method": "r²SCAN", "program": "dft", "energy_above_hull_meV_per_atom": 10, "magnetic_order": "antiferromagnetic"}, "notes_on_the_results": {"notes": ["It isn't an altermagnet, since a translation takes one spin's atoms to the other's, which makes the two spins' bands the same at every k-point. None of the orders that were searched is one."]}}